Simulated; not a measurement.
{"formula": "LaH2", "space_group": "Fm-3m", "property": "optical response and colour of a metal", "method": {"name": "r²SCAN", "program": "dft", "known_error": "In our tests on 21 metals, its reflectance near 633 nm missed the measured one by 4 percentage points in the median, but by 19 to 28 in copper, TiN and AuAl₂, and in an earlier test by 38 in VN."}, "notes": ["The spectrum is that of independent particles, without local fields or spin–orbit coupling. The free electrons' damping isn't calculated, but taken as 0.1 eV. The transitions between bands are smeared by 0.1 eV, and their lifetimes, which would smooth peaks and dips, are left out.", "A reflectance is a flat surface's at normal incidence, and the colour is that of its mirror reflection in daylight. They and ε are means over polarisations. The film is free-standing and has that mean ε, and the sunlight is AM1.5G. The sphere is far smaller than the wavelength, and a value for a range is a mean over photon energy. The dip is the lowest clear local minimum from 390 to 750 nm, and its place is only rough.", "r²SCAN misplaces the f levels of La, so the transitions from or to them are unreliable.", "The lowest plasmon is taken as the first energy at which ε₁ rises through zero with an ε₂ under 2, or under 5 if that zero is sharp. The strongest peak of energy loss can lie far higher."], "structure": {"cell": {"a": 5.666}, "sites": [["La", "4a", 0, 0, 0], ["H", "8c", 0.25, 0.25, 0.25]], "relaxed_in": "r²SCAN", "starting_structure": "a measured one from the Crystallography Open Database"}, "values": {"unscreened_plasma_energy_of_free_electrons_eV": 3.97, "lowest_plasmon_eV": 1.34, "interband_onset_eV": 1.57, "width_of_clear_window_above_plasmon_eV": 0.24, "reflectance_percent": {"450 nm": 9, "550 nm": 42, "633 nm": 38, "650 nm": 35}, "permittivity_at_633_nm": {"ε1": 3.9, "ε2": 11}, "dip_in_reflectance": {"wavelength_nm": 460, "reflectance_percent": 8}, "interband_ε2": {"0.5 eV": 0.0, "0.75 eV": 0.0, "1 eV": 0.0, "1.25 eV": 0.0, "1.5 eV": 0.23, "2 eV": 11, "3 eV": 2.4, "5 eV": 5.0}, "colour_CIELAB": {"L*": 67, "a*": -4, "b*": 48, "C*": 48}, "sunlight_absorbed_by_an_opaque_piece_percent": 59, "daylight_through_a_10_nm_film_percent": 58, "absorption_of_a_small_sphere_in_water_um2_per_um3": {"400 to 700 nm": 22, "700 to 1350 nm": 19}, "mean_interband_ε2_from_800_to_2500_nm": 0.03}, "measured": ["Measured on LaH2 (Fm-3m): plasma energy 3.88 eV (film, ellipsometry)."], "ground_state": {"method": "r²SCAN", "program": "dft", "energy_above_hull_meV_per_atom": 0, "magnetic_order": "none"}, "notes_on_the_results": {"notes": ["With the transitions between bands, the lowest plasmon lies at 1.34 eV, where the mean ε₁ rises through zero and ε₂, with the free electrons' part, is 0.66.", "Up to 8 eV, the mean ε₂ of the transitions between bands has local peaks of 11 at 2.0 eV and 6.3 at 5.5 eV. It first reaches 1 at 1.57 eV. It stays under 1 from the plasmon up to 1.57 eV, which is a clear window of 0.24 eV.", "Between 0.5 and 5 eV, a small sphere of it in water absorbs with its most prominent peak at 1.17 eV, where its cross-section for each volume is 126 μm² per μm³ and ε is −3.4 + 0.98i. The sphere's plasmon needs ε₁ near −3.5 and a small ε₂."]}, "run_times": {"this_property": ["r²SCAN single point with independent-particle optics (3 atoms, 11×11×11 k-mesh, 27 empty bands): 22 s on 4 vCPUs (AMD EPYC)."]}}